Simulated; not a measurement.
{"formula": "CeFe4B4", "space_group": "P4_2/n", "property": "plasma frequency and Fermi velocity", "method": {"name": "r²SCAN", "program": "The DFT code and BoltzTraP2 26.3.1", "known_error": "In our tests on 28 metals, its plasma frequencies missed the measured ones by 13% in the median and were mostly too high, most of all in the magnets Fe and FeSn, at 1.7 and 2.6 times the measured."}, "notes": ["BoltzTraP2 interpolated the bands from 1566 irreducible k-points. The sums over the Fermi surface are at 300 K, without spin–orbit coupling. The plasma frequency is Drude's, unscreened. All electrons are taken to have one mean free path λ, which isn't calculated. Correlations that make electrons heavier are left out.", "These are the figures of the magnetic order that is given, and can change much with that order.", "Where Ce's 4f states lie at the Fermi level, their correlation can make the real velocity and plasma frequency far lower.", "The remaining notes are on the crystal's structure and ground state.", "r²SCAN leaves the 4f electron of trivalent Ce at the Fermi level, which can make an insulator a metal. A partly filled 4f shell has several states in r²SCAN, and a calculation can end in one that is up to 0.1 eV per atom above the lowest. r²SCAN puts the magnetic metals Cr, Fe and Co too low in energy beside many of their compounds, so one that has been made can seem unstable, most of all where that element is among its competing phases.", "r²SCAN can give a metal moments that are too large, or that the real one lacks, and can choose the wrong order."], "structure": {"origin_choice": 2, "cell": {"a": 7.041, "c": 3.839}, "sites": [["Ce", "2a", 0.25, 0.25, 0.25], ["Fe", "8g", 0.1176, 0.6334, 0.1423], ["B", "8g", 0.0492, 0.916, 0.1429]], "relaxed_in": "r²SCAN", "starting_structure": "a calculated one from the Materials Project"}, "values": {"plasma_frequency_eV": 1.17, "rms_fermi_velocity_1e5_m_per_s": 0.73, "resistivity_times_mean_free_path_1e-16_ohm_m2": 34.9, "lowest_plasma_frequency_eV": 0.93, "highest_plasma_frequency_eV": 1.55, "resistivity_times_mean_free_path_along_best_axis_1e-16_ohm_m2": 26.0, "resistivity_times_mean_free_path_along_worst_axis_1e-16_ohm_m2": 42.1}, "ground_state": {"method": "r²SCAN", "program": "dft", "energy_above_hull_meV_per_atom": 58, "magnetic_order": "antiferromagnetic"}, "notes_on_the_results": {"notes": ["The plasma frequency is 0.93 eV in the ab plane and 1.55 along c, with a root mean square of 1.17. On their own k-mesh, these sums have 1.03 states per eV and atom at the Fermi level.", "The resistivity times λ is 42.1 × 10⁻¹⁶ Ω m² in the ab plane and 26.0 along c, with a harmonic mean of 34.9."]}, "run_times": {"this_property": ["r²SCAN single point with band energies, 20 runs (36 atoms, 256 k-points, spin-polarised): from 87 s (bands at 32 k-points) to 6.6 min (bands at 219 k-points) on 16 vCPUs (AMD EPYC), summing to 73 min.", "BoltzTraP2, band interpolation and Boltzmann transport, 5 runs (36 atoms, 26 bands): from 4 s (32 irreducible k-points) to 17 s (1,566 irreducible k-points) on 4 vCPUs (AMD EPYC), summing to 39 s.", "Together these used 19 vCPU-hours."]}}